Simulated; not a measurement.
{"molecule": "[NbF5]2", "what": "The cross section and rate for the ionisation of niobium pentafluoride dimer by electrons, with its polarisability, in the gas", "formula": "F10Nb2", "about": "Each species is calculated as one molecule in vacuum, in its lowest form found. Molecules are chosen to fill series, and some have never been made.", "method": {"structure": "The lowest form found of the neutral, a singlet, from starts that the learned potential OrbMol-v2 proposed. It was relaxed in ωB97X-D3(BJ), in PySCF.", "cross_section": "The binary-encounter-Bethe (BEB) model of Kim and Rudd (Phys. Rev. A 50, 3954), a formula with no fitted constant, on the binding and kinetic energies of Hartree–Fock orbitals from PySCF 2.15.1. Those are in def2-TZVP. The level with the largest share (81%) of the orbital that ωB97X-D3(BJ)'s ion lacks is moved to ωB97M-V's vertical ionisation energy, as is any that lies above that, and the others keep Hartree–Fock's energies, which are often too deep. The rates depend strongly on those levels, so they're rougher than the peak. It's the total over all the ions that a collision gives, but leaves out excitation followed by autoionisation. Orbitals of like energies are listed together. Atoms beyond Ne have that basis uncontracted, and SBKJC core potentials, after Huo and Kim (Chem. Phys. Lett. 319, 576). Ionisation from those cores is left out.", "on_G₀W₀'s_levels": "The same sum, on ωB97X-D3(BJ)'s orbitals in that basis, with their binding energies from PySCF's G₀W₀ (density-fitted, by analytic continuation), and with no level moved. Each estimates a band of the photoelectron spectrum, without spin–orbit coupling, though beyond about 20 eV a real band often breaks up into satellites. Levels that DFT puts deeper than 40 eV only keep DFT's energies, and are marked so. A level's make-up is Löwdin's, in the free atoms' orbitals.", "dipole_and_polarisability": "ωB97M-V without its VV10 term, in PySCF, with all electrons in x2c-TZVPPall and diffuse functions. The polarisability is the electronic part alone, from the dipole in small static fields."}, "checks_against_measurements": ["On 1 measured peak cross section of a transition metal's compound, BEB on Hartree–Fock's levels is off by 0.30 Å² (2.0%), but that is too few to judge. BEB on G₀W₀'s levels is off by 9.7%.", "The rates, and the cross sections away from the peak, aren't checked.", "On 23 measured first photoelectron bands of transition metals' compounds (mostly closed shells), G₀W₀ is off by a mean of 0.25 eV (2.6%) and at most 0.7 eV, which passes the limit of 5% that was set beforehand. Their deeper levels aren't checked.", "On 16 measured polarisabilities (of hydrides, halides, three metallocenes and OsO4), ωB97M-V is off by a mean of 0.31 Å³ (3.6%), which passes the limit of 6% that was set beforehand, as do its trends. It had no case like this one, so this counts as unchecked."], "doubts": ["Some of these results are doubtful; see the notes after them."], "vertical_ionisation_energy_eV": {"ωB97M-V": 14.98, "PBE0-D3(BJ)": 14.25, "r²SCAN-D4": 13.4, "B2GP-PLYP-D3(BJ)": 15.13}, "Hartree–Fock_orbitals_[binding_eV,kinetic_eV,electrons]": [[18.1, 88.9, 8, "moved to the ionisation energy"], [18.4, 86.3, 10], [18.8, 84.8, 6], [19.5, 85.3, 10], [19.7, 81.4, 2], [20.3, 76.8, 8], [20.9, 81.0, 4], [21.2, 74.9, 4], [21.5, 70.1, 2], [22.0, 74.7, 4], [22.4, 74.1, 2], [42.3, 107.2, 4], [43.7, 105.5, 12], [45.0, 104.1, 4], [53.5, 48.6, 12], [82.6, 31.4, 4], [717.0, 1013.4, 20]], "BEB_cross_section_Å²": {"15 eV": 0.00168, "20 eV": 0.76, "30 eV": 5.14, "50 eV": 10.5, "70 eV": 13.2, "100 eV": 14.8, "200 eV": 14.3, "500 eV": 9.84, "1000 eV": 6.36}, "its_peak": {"eV": 129, "Å²": 15.2}, "BEB_rate_coefficient_for_Maxwellian_electrons_m³_per_s": {"kT = 2 eV": {"value": 1.5e-17, "with_the_methods'_highest_and_lowest_ionisation_energies": [1.4e-17, 3.2e-17]}, "kT = 3 eV": {"value": 3.3e-16, "with_the_methods'_highest_and_lowest_ionisation_energies": [3.2e-16, 5e-16]}, "kT = 5 eV": {"value": 4.9e-15, "with_the_methods'_highest_and_lowest_ionisation_energies": [4.8e-15, 6e-15]}, "kT = 10 eV": {"value": 4.9e-14, "with_the_methods'_highest_and_lowest_ionisation_energies": [4.8e-14, 5.4e-14]}}, "on_G₀W₀'s_levels": {"G₀W₀_levels_[binding_eV,kinetic_eV,electrons,make-up]": [[15.4, 91.1, 10, "99% F 2p"], [15.7, 88.7, 8, "98% F 2p"], [16.0, 87.1, 6, "99% F 2p"], [16.5, 86.9, 6, "98% F 2p"], [16.8, 84.7, 6, "97% F 2p"], [17.4, 80.5, 4, "90% F 2p"], [17.7, 75.0, 6, "81% F 2p"], [18.2, 80.4, 4, "80% F 2p"], [18.3, 67.6, 4, "75% F 2p, 24% Nb 4d"], [18.8, 74.0, 4, "78% F 2p"], [19.3, 74.1, 2, "76% F 2p, 20% Nb 4d"], [36.1, 110.2, 4, "92% F 2s"], [37.2, 107.7, 12, "88% F 2s"], [38.1, 104.8, 4, "84% F 2s"], [47.1, 46.8, 12, "91% Nb 4p", "DFT's"], [72.1, 31.3, 4, "97% Nb 4s", "DFT's"], [675.1, 1012.9, 20, "100% F 1s", "DFT's"]], "BEB_cross_section_Å²": {"20 eV": 2.11, "30 eV": 7.75, "50 eV": 14.0, "70 eV": 16.9, "100 eV": 18.5, "200 eV": 17.3, "500 eV": 11.6, "1000 eV": 7.46}, "its_peak": {"eV": 119, "Å²": 18.7}, "BEB_rate_coefficient_for_Maxwellian_electrons_m³_per_s": {"kT = 2 eV": 3.3e-17, "kT = 3 eV": 6.6e-16, "kT = 5 eV": 8.5e-15, "kT = 10 eV": 7.2e-14}, "agreement": "Its first level, at 15.30 eV, is 2% above ωB97M-V's vertical ionisation energy. Its peak is 23% above that on Hartree–Fock's levels, and its rate at kT = 3 eV is 100% above theirs."}, "in_ωB97M-V": {"dipole_moment_D": 0.0, "mean_polarisability_Å³": 12.0}, "atoms_in_ωB97X-D3(BJ)_Å": "Nb 0.000 0.000 0.000; F 0.830 1.871 0.434; F -0.841 0.228 1.633; F -1.098 -1.345 -0.557; F 1.432 -0.899 0.683; F 0.765 0.279 -1.662; Nb -0.501 3.361 -0.190; F -1.331 1.490 -0.625; F 0.340 3.133 -1.823; F 0.597 4.706 0.367; F -1.934 4.259 -0.873; F -1.266 3.081 1.471", "notes_on_the_results": {"doubts": ["ωB97M-V probably spreads the hole over the fluorines too widely. For 112 smaller fluorides where r²SCAN is similarly low, its vertical ionisation energy was a median 0.31 eV (2%) below CCSD(T)'s, and mostly 0.1 to 0.5 eV."]}, "run_times": ["ωB97X-D3(BJ) relaxations of a neutral species, with its vibrations, and its single points in four functionals and with spin–orbit coupling, and its ions at that structure, its Hartree–Fock orbitals and its dipole in small fields, in PySCF (12 atoms): 1,992 s on 16 vCPUs (AMD EPYC).", "ωB97X-D3(BJ) single points of a neutral and its cation, with the neutral's Hartree–Fock orbitals and G0W0 levels, in PySCF (12 atoms): 399 s on 16 vCPUs (AMD EPYC)."]}